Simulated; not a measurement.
{"formula": "Pd20Sb7", "space_group": "R-3", "property": "Mössbauer parameters", "of": {"nucleus": "121Sb"}, "method": {"name": "r²SCAN", "program": "dft", "known_error": "In our tests its isomer shifts missed 16 measured ones by 0.5 mm/s on average, and its quadrupole couplings missed 83 measured ones of various elements, three of them Sb's, by 10% in the median."}, "notes": ["The parameters are for atoms at rest. Velocities are for the γ ray of 37.13 keV. The coupling is eQVzz, for the ground level's tabulated quadrupole moment Q of −543 mb (Stone, IAEA, INDC(NDS)-0833, 2021). A site's number counts its element's sites in the structure's order.", "The isomer shift is against InSb, from the density at the nucleus by a straight line that is fitted to the measured shifts of 16 sites. In our tests that line put InSb itself at +0.47 mm/s, and not at zero. How well it ranks similar crystals hasn't been tested.", "Spin–orbit coupling is left out, which can move the gradients at and beside Sb. In our tests it moved some heavy elements' by next to nothing, and Bi's in Bi₂Se₃ by over half."], "values": {"sites": {"Sb1": {"isomer_shift_mm_per_s": 1.16, "quadrupole_coupling_mm_per_s": -5.63, "Vzz_1e21_V_per_m2": 12.8, "asymmetry": 0, "Vzz_axis": "along c"}, "Sb2": {"isomer_shift_mm_per_s": 1.95, "quadrupole_coupling_mm_per_s": -2.77, "Vzz_1e21_V_per_m2": 6.32, "asymmetry": 0.36, "Vzz_axis": "at 72° to its shortest bond (to Pd)"}}, "mean_isomer_shift_mm_per_s": 1.84}, "structure": {"cell": {"a": 11.825, "c": 11.097}, "sites": [["Pd", "6c", 0, 0, 0.3773], ["Pd", "18f", 0.0258, 0.2415, 0.4497], ["Pd", "18f", 0.0365, 0.1889, 0.1896], ["Pd", "18f", 0.0469, 0.2501, 0.9406], ["Sb", "3a", 0, 0, 0], ["Sb", "18f", 0.0397, 0.2311, 0.686]], "relaxed_in": "r²SCAN", "starting_structure": "a measured one from the Crystallography Open Database"}, "ground_state": {"method": "r²SCAN", "program": "dft", "energy_above_hull_meV_per_atom": 0, "magnetic_order": "none"}, "notes_on_the_results": {"notes": ["By Löwdin's projections, Sb1's valence shell holds 1.59 s and 3.30 p electrons, of which the p orbital along the axis of Vzz holds 1.01 electrons, and the two across it 1.14 each on average; Sb2's valence shell holds 1.52 s and 3.32 p electrons, of which the p orbital along the axis of Vzz holds 1.08 electrons, and the two across it 1.12 each on average. These counts move charge from anions to cations, so they compare only between sites with like neighbours, and to about 0.03 electron. In our tests an imbalance of under 0.2 electron followed the gradient poorly. In a few test crystals an s electron was worth about −19 mm/s of shift, and a p electron +1."]}, "run_times": {"this_property": ["r²SCAN single point with electric field gradients, 2 runs (27 atoms): 21 s (128 k-points) and 39 s (250 k-points) on 16 vCPUs (AMD EPYC).", "r²SCAN single point (27 atoms, 250 k-points): 49 s on 16 vCPUs (AMD EPYC).", "Together these used 29 vCPU-minutes."]}}